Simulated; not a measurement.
{"formula": "Cs3RbRu2O8", "space_group": "P-3m1", "property": "effective masses", "method": {"name": "r²SCAN without spin–orbit coupling or phonons, as the bare bands' conductivity masses, averaged over each edge's carriers at 300 K", "program": "The DFT code and BoltzTraP2 26.3.1"}, "notes": ["A carrier's mass is the harmonic mean over directions.", "The distance to the next band is the least at one k-point, among the states within 0.1 eV of the edge.", "The masses are averaged over magnetic domains.", "The moments are held in their order, which a real crystal may have lost at 300 K. Another order, even of nearly the same energy, can halve or double a heavy mass.", "Values are capped at 50 mₑ. A heavier mass is only rough, and the interpolation's noise can make it far too light.", "The remaining notes are on the crystal's structure and ground state.", "r²SCAN can choose the wrong magnetic order, or give one to a crystal that really has none."], "caution": "Some of these results are doubtful; see the notes after them.", "structure": {"cell": {"a": 6.5, "c": 8.474}, "sites": [["Cs", "1a", 0, 0, 0], ["Cs", "2d", "1/3", "2/3", 0.3394], ["Rb", "1b", 0, 0, 0.5], ["Ru", "2d", "1/3", "2/3", 0.793], ["O", "2d", "1/3", "2/3", 0.9991], ["O", "6i", 0.1874, 0.8126, 0.712]], "relaxed_in": "r²SCAN", "starting_structure": "a calculated one from the Alexandria database"}, "values": {"electron_mass_mₑ": 18, "electron_masses_by_direction_mₑ": {"in the ab plane": 14, "along c": "over 50"}, "electron_density_of_states_mass_mₑ": 15, "effective_density_of_conduction_states_at_300_K_per_cm3": 1.5e+21, "distance_to_the_next_conduction_band_of_its_spin_eV": 0.01, "hole_mass_mₑ": 29, "hole_masses_by_direction_mₑ": {"in the ab plane": 23, "along c": "over 50"}, "hole_density_of_states_mass_mₑ": 18, "effective_density_of_valence_states_at_300_K_per_cm3": 1.9e+21, "distance_to_the_next_valence_band_of_its_spin_eV": 0.0}, "ground_state": {"method": "r²SCAN", "program": "dft", "energy_above_hull_meV_per_atom": 3, "magnetic_order": "antiferromagnetic"}, "notes_on_the_results": {"notes": ["Electrons: 13.6 mₑ in the ab plane and 63 along c, with a harmonic mean of 18.4. Their density-of-states mass, with all bands and valleys, is 15.2 mₑ. At the edge's own wavevector, the next band of its spin lies 0.07 eV higher. Among the states within 0.1 eV of the edge, that vertical distance falls to about 0.01 eV.", "Holes: 22.7 mₑ in the ab plane and 71 along c, with a harmonic mean of 29.3. Their density-of-states mass, with all bands and valleys, is 17.8 mₑ. At the edge's own wavevector, the next band of its spin lies 0.07 eV lower. Among the states within 0.1 eV of the edge, that vertical distance falls to zero.", "The gap of these bands, 1.36 eV, is well under HSE06's, 2.67, so their edges may be other states than the real ones, or have other shapes.", "The magnetic cell is twice as large as the crystal's primitive cell. That folds the bands, so the next band can be the same one, brought from another wavevector.", "The remaining notes are on the crystal's structure and ground state.", "Without a U, the gap in r²SCAN of a compound with moments on an open d shell can be several times too narrow.", "The ground state leaves out spin–orbit coupling, which is strong on Ru, and can change or remove the moments, and with them the order and any gap."], "on_the_method": {"known_error": "We have no test on magnets or on bands as narrow as its electrons' and holes', whose masses depend strongly on the functional, and whose real carriers often hop as small polarons."}}, "run_times": {"this_property": ["r²SCAN single point with band energies, 5 runs (28 atoms, 72 k-points, spin-polarised): from 44 s (bands at 2 k-points) to 4.5 min (bands at 320 k-points) on 16 vCPUs, summing to 11 min.", "BoltzTraP2, band interpolation and Boltzmann transport (28 atoms, 16 bands, 183 irreducible k-points): 7 s on 4 vCPUs (AMD EPYC).", "Together these used 2.9 vCPU-hours."]}}